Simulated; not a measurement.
{"formula": "Pu2Rh3Si", "space_group": "R-3m", "property": "electric field gradients and quadrupole couplings", "method": {"name": "r²SCAN", "program": "dft", "known_error": "In our tests on 74 crystals, none a known magnet or with a U, 83 quadrupole couplings lay typically 10% from the measured ones, but small ones can be far off, and in four salts with nearly degenerate d orbitals Fe's Mössbauer splittings were mostly 1.6 to 3 times too large."}, "notes": ["The gradients are for atoms at rest. Vzz is the tensor's principal value of largest size.", "Spin–orbit coupling is left out, which can move the gradients at and beside Pu. In our tests it moved some heavy elements' by next to nothing, and Bi's in Bi₂Se₃ by over half.", "The remaining notes are on the crystal's structure and ground state.", "A partly filled 5f shell has several states in r²SCAN, and a calculation can end in one that is up to 0.1 eV per atom above the lowest, with another gap and another ranking of the magnetic orders. In our tests, r²SCAN's volumes for metals with moments on plutonium ran from 6% too small to 10% too large.", "The ground state's moments on plutonium are the spins alone, without the orbital moments that spin–orbit coupling brings. The real moments on plutonium, and their order, may be quite different, and in many such metals they vanish.", "DFT can miss strong correlation in the 5f bands of plutonium, so the real states at the Fermi level may be quite different.", "r²SCAN can give a metal moments that are too large, or that the real one lacks, and can choose the wrong order."], "caution": "Some of these results are doubtful; see the notes after them.", "structure": {"cell": {"a": 5.594, "c": 11.418}, "sites": [["Pu", "6c", 0, 0, 0.3785], ["Rh", "9d", 0.5, 0, 0.5], ["Si", "3a", 0, 0, 0]], "relaxed_in": "r²SCAN", "starting_structure": "a calculated one from the Alexandria database"}, "values": {"sites": {"Pu": {"Vzz_1e21_V_per_m2": null}, "Rh": {"Vzz_1e21_V_per_m2": 8.6, "asymmetry": 0.94}, "Si": {"Vzz_1e21_V_per_m2": -2.24, "asymmetry": 0.3}}}, "ground_state": {"method": "r²SCAN", "program": "dft", "energy_above_hull_meV_per_atom": 0, "magnetic_order": "antiferromagnetic"}, "notes_on_the_results": {"notes": ["In 10²¹ V/m², Vzz comes out as +25.4 (asymmetry 0.12) at Pu. That isn't given as a value, since the f shell may be partly filled, and this calculation can't be relied on for which of its orbitals are filled.", "By Löwdin's projections, Rh's d orbitals hold 8.29 electrons, and dxy + dx²−y² − (dxz + dyz)/2 − dz² is −0.06, with z along the axis of Vzz. These counts move charge from anions to cations, so they compare only between sites with like neighbours, and to about 0.03 electron. A positive imbalance makes Vzz more positive, but uneven p orbitals, which aren't counted, often outweigh it.", "At Si, a coarser mesh of k-points may change the gradient by up to a quarter, or by 0.04 × 10²¹ V/m² where it is small.", "The gradients are those of the magnetic state, whose order, uneven filling of the orbitals or slight distortion can give a site a gradient or an asymmetry that the structure's symmetry forbids. Where it makes a site's atoms differ, the largest is given. Vzz runs from −7.56 to +8.60 at Rh.", "Where the asymmetry is near 1, Vzz's sign and axis say little.", "The remaining notes are on the crystal's structure and ground state.", "In its magnetic order, a distortion strains the crystal by up to 0.8% and shifts atoms by up to 0.03 Å, which is averaged out in the structure that is given."]}, "run_times": {"this_property": ["r²SCAN single point with electric field gradients, 2 runs (12 atoms, spin-polarised): 3.0 min (420 k-points) and 6.1 min (910 k-points) on 16 vCPUs (Intel Xeon).", "r²SCAN single point (12 atoms, 420 k-points, spin-polarised): 77 s on 16 vCPUs (AMD EPYC).", "Together these used 2.8 vCPU-hours."]}}